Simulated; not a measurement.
{"formula": "TiFePt3", "space_group": "C2/c", "property": "electric field gradients and quadrupole couplings", "method": {"name": "r²SCAN", "program": "dft", "known_error": "These runs use the DFT code's usual PAW data, as the ground state did."}, "notes": ["The gradients are for atoms at rest. Vzz is the tensor's principal value of largest size. A coupling is the size of eQVzz/h, for the isotope's tabulated quadrupole moment Q (Stone, IAEA, INDC(NDS)-0833, 2021). A site's number counts its element's sites in the structure's order.", "Spin–orbit coupling is left out, which can move the gradients at and beside Pt. In our tests it moved some heavy elements' by next to nothing, and Bi's in Bi₂Se₃ by over half.", "The gradients are those of the magnetic state, whose order, uneven filling of the orbitals or slight distortion can give a site a gradient or an asymmetry that the structure's symmetry forbids. Where it makes a site's atoms differ, the largest is given. An NQR line leaves out the hyperfine field of that order, which would split it.", "The remaining notes are on the crystal's structure and ground state.", "r²SCAN puts the magnetic metals Cr, Fe and Co too low in energy beside many of their compounds, so one that has been made can seem unstable, most of all where that element is among its competing phases.", "r²SCAN can give a metal moments that are too large, or that the real one lacks, and can choose the wrong order."], "caution": "Some of these results are doubtful; see the notes after them.", "structure": {"cell": {"a": 4.676, "b": 14.18, "c": 4.668, "beta": 107.61}, "sites": [["Ti", "4e", 0, 0.1465, 0.25], ["Fe", "4e", 0, 0.3553, 0.25], ["Pt", "4e", 0, 0.5548, 0.25], ["Pt", "4e", 0, 0.7486, 0.25], ["Pt", "4e", 0, 0.9433, 0.25]], "relaxed_in": "r²SCAN", "starting_structure": "a calculated one from the Alexandria database"}, "values": {"sites": {"Ti": {"Vzz_1e21_V_per_m2": -1.55, "asymmetry": 0.03, "isotope": "49Ti", "quadrupole_coupling_size_MHz": 9.26, "highest_NQR_line_MHz": 1.99}, "Fe": {"Vzz_1e21_V_per_m2": -4.02, "asymmetry": 0.46}, "Pt1": {"Vzz_1e21_V_per_m2": 10.5, "asymmetry": 0.04, "Vzz_axis": "at 54° to its shortest bond (to Fe)"}, "Pt2": {"Vzz_1e21_V_per_m2": 11.1, "asymmetry": 0.27, "Vzz_axis": "at 46° to its shortest bond (to Ti)"}, "Pt3": {"Vzz_1e21_V_per_m2": 14.0, "asymmetry": 0.11, "Vzz_axis": "at 55° to its shortest bond (to Fe)"}}}, "ground_state": {"method": "r²SCAN", "program": "dft", "energy_above_hull_meV_per_atom": 72, "magnetic_order": "ferromagnetic"}, "notes_on_the_results": {"notes": ["By Löwdin's projections in the DFT code, Pt1's d orbitals hold 8.99 electrons, and dxy + dx²−y² − (dxz + dyz)/2 − dz² is +0.02, with z along the axis of Vzz; Pt2's d orbitals hold 8.98 electrons, and dxy + dx²−y² − (dxz + dyz)/2 − dz² is −0.05, with z along the axis of Vzz; Pt3's d orbitals hold 9.00 electrons, and dxy + dx²−y² − (dxz + dyz)/2 − dz² is +0.02, with z along the axis of Vzz. These counts move charge from anions to cations, so they compare only between sites with like neighbours, and to about 0.03 electron. A positive imbalance makes Vzz more positive, but uneven p orbitals, which aren't counted, often outweigh it.", "The gradient at Pt1, Pt2 and Pt3 is what is left of large parts that cancel.", "At Ti and Fe, a coarser mesh of k-points may change the gradient by up to a quarter, or by 0.04 × 10²¹ V/m² where it is small.", "We haven't compared a gradient at Pt1, Pt2 and Pt3 with measurement, so the known error doesn't cover it."]}, "run_times": {"this_property": ["r²SCAN single point with electric field gradients (10 atoms, 2,700 k-points, spin-polarised): 5.3 min on 16 vCPUs (Intel Xeon).", "r²SCAN single point with electric field gradients on a coarser k-mesh as a check (10 atoms, 1,512 k-points, spin-polarised): 2.9 min on 16 vCPUs (Intel Xeon).", "r²SCAN single point (10 atoms, 756 k-points, spin-polarised): 84 s on 16 vCPUs (AMD EPYC).", "Together these used 2.6 vCPU-hours."]}}